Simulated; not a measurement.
{"formula": "Hf7Co2Sn2", "space_group": "Imm2", "property": "electric field gradients and quadrupole couplings", "method": {"name": "r²SCAN", "program": "dft", "known_error": "In our tests on 74 crystals, 83 quadrupole couplings of various elements lay typically 10% from the measured ones, and within 25% four times in five, though small ones can be far off."}, "notes": ["The gradients are for atoms at rest. Vzz is the tensor's principal value of largest size. A coupling is the size of eQVzz/h, for the isotope's tabulated quadrupole moment Q (Stone, IAEA, INDC(NDS)-0833, 2021). A site's number counts its element's sites in the structure's order.", "Spin–orbit coupling is left out, which can move the gradients at and beside Hf and Sn. In our tests it moved some heavy elements' by next to nothing, and Bi's in Bi₂Se₃ by over half.", "The remaining notes are on the crystal's structure and ground state.", "r²SCAN puts the magnetic metals Cr, Fe and Co too low in energy beside many of their compounds, so one that has been made can seem unstable, most of all where that element is among its competing phases."], "structure": {"cell": {"a": 3.336, "b": 14.833, "c": 9.05}, "sites": [["Hf", "2a", 0, 0, 0], ["Hf", "4d", 0, 0.1428, 0.4399], ["Hf", "4d", 0, 0.3218, 0.6438], ["Hf", "4d", 0, 0.343, 0.2783], ["Co", "4d", 0, 0.2312, 0.9541], ["Sn", "2a", 0, 0, 0.6705], ["Sn", "2b", 0, 0.5, 0.7857]], "relaxed_in": "r²SCAN", "starting_structure": "a calculated one from the Alexandria database"}, "values": {"sites": {"Hf1": {"Vzz_1e21_V_per_m2": 8.48, "asymmetry": 0.57, "isotope": "177Hf", "quadrupole_coupling_size_MHz": 691, "highest_NQR_line_MHz": 143}, "Hf2": {"Vzz_1e21_V_per_m2": 6.26, "asymmetry": 0.33, "isotope": "177Hf", "quadrupole_coupling_size_MHz": 510, "highest_NQR_line_MHz": 108}, "Hf3": {"Vzz_1e21_V_per_m2": 11.5, "asymmetry": 0.27, "isotope": "177Hf", "quadrupole_coupling_size_MHz": 941, "highest_NQR_line_MHz": 200}, "Hf4": {"Vzz_1e21_V_per_m2": 8.44, "asymmetry": 0.78, "isotope": "177Hf", "quadrupole_coupling_size_MHz": 688, "highest_NQR_line_MHz": 138}, "Co": {"Vzz_1e21_V_per_m2": 6.24, "asymmetry": 0.47, "Vzz_axis": "along a", "isotope": "59Co", "quadrupole_coupling_size_MHz": 63.3, "highest_NQR_line_MHz": 13.3}, "Sn1": {"Vzz_1e21_V_per_m2": 26.4, "asymmetry": 0.16}, "Sn2": {"Vzz_1e21_V_per_m2": 20.8, "asymmetry": 0.67}}}, "ground_state": {"method": "r²SCAN", "program": "dft", "energy_above_hull_meV_per_atom": 111, "magnetic_order": "none"}, "notes_on_the_results": {"notes": ["By Löwdin's projections, Co's d orbitals hold 7.89 electrons, and dxy + dx²−y² − (dxz + dyz)/2 − dz² is +0.02, with z along the axis of Vzz. These counts move charge from anions to cations, so they compare only between sites with like neighbours, and to about 0.03 electron. A positive imbalance makes Vzz more positive, but uneven p orbitals, which aren't counted, often outweigh it.", "At Hf1, Hf2, Hf3, Hf4, Sn1 and Sn2, a coarser mesh of k-points may change the gradient by up to a quarter, or by 0.04 × 10²¹ V/m² where it is small."]}, "run_times": {"this_property": ["r²SCAN single point with electric field gradients (11 atoms, 900 k-points): 81 s on 16 vCPUs (Intel Xeon).", "r²SCAN single point with electric field gradients (11 atoms, 432 k-points): 2.9 min on 4 vCPUs (Intel Xeon).", "r²SCAN single point (11 atoms, 432 k-points): 3.9 min on 4 vCPUs (Intel Xeon).", "Together these used 49 vCPU-minutes."]}}